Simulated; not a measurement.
{"formula": "NiRu4Ir5", "space_group": "P4/mmm", "property": "magnetocrystalline anisotropy and orbital moments", "method": {"name": "r²SCAN with spin–orbit coupling, in the projected form, by second variation, summed by tetrahedra", "program": "dft", "known_error": "On 20 ferromagnetic metals in our tests, given their measured structures and orders, it had the measured easy direction for 16 and the anisotropy constant within a factor of two for 10, but another order can reverse its sign. r²SCAN has no unique form for spins that can tilt. On 60 random magnets with small cells, in the DFT code but with smearing, older PAW data and coarser k-meshes, the spin–orbit part in its multicollinear form, which we trust less, differed from the projected form's by a median of 21%, and had the other sign for 6. In the projected form, second variation came within 10% of self-consistent runs for 56 of the 58 of those that had both."}, "notes": ["With so heavy an element, second variation can be a third off a self-consistent result.", "The anisotropy is for 0 K, and includes the dipolar energy. We haven't tested the orbital moments against measurements.", "An element's sites are numbered as they come in the structure."], "caution": "The crystal's structure or ground state is in some doubt; see the notes after the results.", "values": {"anisotropy_constant_MJ_per_m3": 0.33, "anisotropy_energy_meV_per_magnetic_atom": 0.28, "easy_axis": "c", "direction_is_clear_of_the_k_point_error": true, "orbital_moments_μB": {"spins along c": {"Ni": 0.053, "Ir2": 0.011}, "spins along a": {"Ni": 0.029, "Ir2": 0.008}}}, "structure": {"cell": {"a": 2.69, "c": 18.771}, "sites": [["Ni", "1a", 0, 0, 0], ["Ru", "2g", 0, 0, 0.1932], ["Ru", "2g", 0, 0, 0.398], ["Ir", "1d", 0.5, 0.5, 0.5], ["Ir", "2h", 0.5, 0.5, 0.0952], ["Ir", "2h", 0.5, 0.5, 0.2969]], "relaxed_in": "r²SCAN", "starting_structure": "a calculated one from the Alexandria database"}, "ground_state": {"method": "r²SCAN", "program": "dft", "energy_above_hull_meV_per_atom": 26, "magnetic_order": "ferromagnetic", "kind_of_order_is_decided_in_this_method": false}, "notes_on_the_results": {"notes": ["Spin–orbit coupling is added to the collinear state by second variation. In r²SCAN the spin moments within atomic spheres are Ni 0.44, Ru1 −0.03, Ir2 0.06 μB.", "The easy axis is c. Spins at right angles to it, along a, cost 0.278 meV per magnetic atom more, so K = 0.327 MJ/m³, to within about 0.034 from the k-points and how they are summed.", "In meV per magnetic atom, the energy along a less that along c is made of +0.240 from spin–orbit coupling in second variation with smearing, +0.041 from removing the smearing and −0.003 from the dipolar fields between the atoms (without a sample's shape). Half the change in each element's spin–orbit energy is Ni −0.063, Ru −0.003, Ir +0.289. That splits what two elements cause together equally between them, and would add up to the first part if second order were exact.", "Orbital moments are means over a site's atoms, projected on orthogonalised (Löwdin) atomic orbitals, in second variation, and positive where parallel to the atom's spin.", "The dipolar part is summed over the spin density of the run without spin–orbit coupling. It leaves out each atom's field on itself, taking an atom to be all the points that lie nearest to it.", "In its projected form, r²SCAN sees the spin density only along the direction that is being tested, so a tilt of the spins away from that direction has no exchange field.", "The finest k-mesh has 8,748 points. The directions' energies are summed on it by tetrahedra, which have no smearing but converge more slowly with the k-mesh. The density, the spin and orbital moments and the elements' shares have a Gaussian smearing of 0.1 eV. The PAW data and the cutoff, of 627 eV, are the defaults of the DFT code.", "The remaining notes are on the crystal's structure and ground state.", "The magnetic order is undecided, since the lowest states are too close to rank with confidence. DFT often gives a metal weak moments that the real one lacks, so this one's may not be real."]}, "run_times": {"this_property": ["r²SCAN single point (10 atoms, 324 k-points, spin-polarised): 35 s on 4 vCPUs (Intel Xeon).", "NumPy and SciPy, dipolar sum over the spin density: 6 s on 4 vCPUs (Intel Xeon).", "r²SCAN single point with force-theorem magnetic anisotropy, continued from the converged state, 3 runs (10 atoms, 324 k-points, spin-polarised): from 99 s to 11 min (8,748-point k-mesh for the non-self-consistent bands) on 4 vCPUs (Intel Xeon), summing to 18 min.", "Together these used 74 vCPU-minutes."]}}